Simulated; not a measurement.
{"formula": "SrCa2Te3", "space_group": "Immm", "property": "self-trapping of a carrier as a small polaron", "of": {"carrier": "hole"}, "method": {"name": "r²SCAN+rVV10 supercell at one k-point, searched from several distortions in PBEsol, with the carrier's self-interaction avoided by taking its energy from an orbital of the distorted, neutral cell and its forces from a run with a twentieth of it, and corrected for the cell's size", "program": "VASP 6.6.1, with our DFT code for the permittivities, and pydefect 0.10.1 for the correction", "known_error": "In 34 cases in oxides and halides, of which only three were free holes, it agreed with measurement on whether a carrier traps itself."}, "notes": ["A starting distortion around a single atom was calculated for Te, and for no other element.", "The values leave out spin–orbit coupling.", "The remaining notes are on the crystal's structure and ground state.", "The gap in r²SCAN+rVV10 is typically 20 to 30% too narrow, by our tests.", "With spin–orbit coupling a gap in r²SCAN+rVV10 is usually too narrow, so it needn't be nearer the real one than the gap without."], "values": {"trapping_energy_eV": 0.0}, "structure": {"cell": {"a": 4.561, "b": 6.472, "c": 13.688}, "sites": [["Sr", "2a", 0, 0, 0], ["Ca", "4i", 0, 0, 0.3345], ["Te", "2d", 0.5, 0, 0.5], ["Te", "4j", 0.5, 0, 0.1738]], "relaxed_in": "r²SCAN+rVV10", "starting_structure": "a calculated one from the Alexandria database"}, "ground_state": {"method": "r²SCAN+rVV10", "program": "our DFT code", "energy_above_hull_meV_per_atom": 11, "magnetic_order": "none"}, "notes_on_the_results": {"notes": ["The supercell has 48 atoms, and its images lie 11.2 Å apart. In that cell, at one mean-value k-point, away from Γ, VASP relaxed four starting distortions with PBEsol, in which none bound the hole, and then the likeliest that hadn't stayed localised with r²SCAN+rVV10. In r²SCAN+rVV10, at that k-point, the undistorted cell's highest filled orbital is 94% on Te, counting only what lies within spheres about the atoms.", "No self-trapped hole was found. Held on a pair of Te that were 4.46 Å apart, it costs 0.6 eV more than a free one in PBEsol. From the likeliest other starting structure it spread too far to count as localised in both functionals, even when the forces that it exerts on the atoms were artificially increased. So the trapping energy is given as 0. A large polaron, wider than the cell, isn't ruled out."]}, "run_times": {"this_property": ["Our DFT code, r²SCAN single point, 2 runs (6 atoms): 6 s (48 k-points) and 11 s (192 k-points) on 4 vCPUs (AMD EPYC).", "Our DFT code, r²SCAN single point with band energies, 3 runs (6 atoms, 48 k-points): from 11 s (bands at 18 k-points) to 15 s (bands at 38 k-points) on 4 vCPUs (AMD EPYC), summing to 39 s.", "Our DFT code, r²SCAN DFPT Γ-point phonons, permittivity and Born charges with their ground state (6 atoms, 72 k-points, further k-points of its own for the field's response): 32 s on 16 vCPUs (Intel Xeon).", "pydefect, finite-size charge corrections, 4 runs: 3 to 4 s each on 4 vCPUs (AMD EPYC), summing to 14 s."]}}